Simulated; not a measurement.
{"formula": "AgPb2TeO6", "space_group": "R3", "property": "electric field gradients and quadrupole couplings", "method": {"name": "r²SCAN", "program": "dft", "known_error": "In our tests on 74 crystals, none a known magnet or with a U, 83 quadrupole couplings lay typically 10% from the measured ones, but small ones can be far off, and in four salts with nearly degenerate d orbitals Fe's Mössbauer splittings were mostly 1.6 to 3 times too large."}, "notes": ["The gradients are for atoms at rest. Vzz is the tensor's principal value of largest size. A coupling is the size of eQVzz/h, for the isotope's tabulated quadrupole moment Q (Stone, IAEA, INDC(NDS)-0833, 2021). A site's number counts its element's sites in the structure's order.", "Spin–orbit coupling is left out, which can move the gradients at and beside Pb and Te. In our tests it moved some heavy elements' by next to nothing, and Bi's in Bi₂Se₃ by over half.", "We haven't compared a gradient at Pb1 and Pb2 with measurement, so the known error doesn't cover it.", "The gradients are those of the magnetic state, whose order, uneven filling of the orbitals or slight distortion can give a site a gradient or an asymmetry that the structure's symmetry forbids. Where it makes a site's atoms differ, the largest is given. An NQR line leaves out the hyperfine field of that order, which would split it.", "The remaining notes are on the crystal's structure and ground state.", "Without a U, r²SCAN can turn an insulating oxide or halide with moments into a metal.", "r²SCAN can give a metal moments that are too large, or that the real one lacks, and can choose the wrong order."], "caution": "The crystal's structure or ground state is in some doubt; see the notes after the results.", "values": {"sites": {"Ag": {"Vzz_1e21_V_per_m2": 3.79, "asymmetry": 0.0}, "Pb1": {"Vzz_1e21_V_per_m2": -5.01, "asymmetry": 0.0}, "Pb2": {"Vzz_1e21_V_per_m2": 13.0, "asymmetry": 0.0}, "Te": {"Vzz_1e21_V_per_m2": 2.21, "asymmetry": 0.0}, "O1": {"Vzz_1e21_V_per_m2": 8.34, "asymmetry": 0.69, "Vzz_axis": "towards a neighbouring Te", "isotope": "17O", "quadrupole_coupling_size_MHz": 5.16, "highest_NQR_line_MHz": 1.44}, "O2": {"Vzz_1e21_V_per_m2": 11.5, "asymmetry": 0.16, "Vzz_axis": "towards a neighbouring Te", "isotope": "17O", "quadrupole_coupling_size_MHz": 7.1, "highest_NQR_line_MHz": 2.12}}}, "structure": {"cell": {"a": 5.868, "c": 14.86}, "sites": [["Ag", "3a", 0, 0, 0], ["Pb", "3a", 0, 0, 0.2543], ["Pb", "3a", 0, 0, 0.7696], ["Te", "3a", 0, 0, 0.4772], ["O", "9b", -0.0231, 0.73, 0.3918], ["O", "9b", 0.0229, 0.4343, 0.2113]], "relaxed_in": "r²SCAN", "starting_structure": "a calculated one from the Alexandria database"}, "ground_state": {"method": "r²SCAN", "program": "dft", "energy_above_hull_meV_per_atom": 81, "magnetic_order": "ferromagnetic", "kind_of_order_is_decided_in_this_method": false}, "notes_on_the_results": {"notes": ["By Löwdin's projections, O1's p orbital along the axis of Vzz holds 1.52 electrons, and the two across it 1.73 each on average; O2's p orbital along the axis of Vzz holds 1.48 electrons, and the two across it 1.77 each on average. These counts move charge from anions to cations, so they compare only between sites with like neighbours, and to about 0.03 electron. In our tests such counts followed large changes of a gradient, but not always those of about 10%.", "At Ag, Pb1, Pb2 and Te, a coarser mesh of k-points may change the gradient by up to a quarter, or by 0.04 × 10²¹ V/m² where it is small.", "The remaining notes are on the crystal's structure and ground state.", "The crystal's relaxation moved far from the starting structure.", "The magnetic order is undecided, since the lowest states are too close to rank with confidence."]}, "run_times": {"this_property": ["r²SCAN single point with electric field gradients, 2 runs (10 atoms, spin-polarised): 63 s (11×11×11 k-mesh) and 3.3 min (14×14×14 k-mesh) on 16 vCPUs (Intel Xeon).", "r²SCAN single point (10 atoms, 784 k-points, spin-polarised): 55 s on 16 vCPUs (Intel Xeon).", "Together these used 85 vCPU-minutes."]}}